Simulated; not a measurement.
{"formula": "USbAs", "space_group": "P4/nmm", "property": "plasma frequency and Fermi velocity", "method": {"name": "r²SCAN", "program": "The DFT code and BoltzTraP2 26.3.1", "known_error": "In our tests on 28 metals, its plasma frequencies missed the measured ones by 13% in the median and were mostly too high, most of all in the magnets Fe and FeSn, at 1.7 and 2.6 times the measured."}, "notes": ["BoltzTraP2 interpolated the bands from 11121 irreducible k-points. The sums over the Fermi surface are at 300 K, without spin–orbit coupling, averaged over magnetic domains. The plasma frequency is Drude's, unscreened. All electrons are taken to have one mean free path λ, which isn't calculated. Correlations that make electrons heavier are left out.", "In reality an actinide's 5f bands are much changed by spin–orbit coupling and by correlation, which are left out, so these figures are only a rough guide wherever those bands reach the Fermi level.", "These are the figures of the magnetic order that is given, and can change much with that order.", "The remaining notes are on the crystal's structure and ground state.", "A partly filled 5f shell has several states in r²SCAN, and a calculation can end in one that is up to 0.1 eV per atom above the lowest, with another gap and another ranking of the magnetic orders. In our tests, r²SCAN's volumes for metals with moments on uranium ran from 4% too small to 7% too large.", "DFT can miss strong correlation in the 5f bands of uranium, so the real states at the Fermi level may be quite different.", "r²SCAN can give a metal moments that are too large, or that the real one lacks, and can choose the wrong order."], "caution": "Some of these results are doubtful; see the notes after them.", "structure": {"origin_choice": 2, "cell": {"a": 4.16, "c": 8.615}, "sites": [["U", "2c", 0.25, 0.25, 0.3025], ["Sb", "2a", 0.75, 0.25, 0], ["As", "2c", 0.25, 0.25, 0.6398]], "relaxed_in": "r²SCAN", "starting_structure": "a measured one from the Crystallography Open Database"}, "values": {"plasma_frequency_eV": 2.33, "rms_fermi_velocity_1e5_m_per_s": 4.13, "resistivity_times_mean_free_path_1e-16_ohm_m2": 43.7, "lowest_plasma_frequency_eV": 0.76, "highest_plasma_frequency_eV": 2.8, "resistivity_times_mean_free_path_along_best_axis_1e-16_ohm_m2": 30.8, "resistivity_times_mean_free_path_along_worst_axis_1e-16_ohm_m2": 268}, "ground_state": {"method": "r²SCAN", "program": "dft", "energy_above_hull_meV_per_atom": 23, "magnetic_order": "antiferromagnetic"}, "notes_on_the_results": {"notes": ["The plasma frequency is 2.80 eV in the ab plane and 0.76 along c, with a root mean square of 2.33. On their own k-mesh, these sums have 0.30 states per eV and atom at the Fermi level.", "The resistivity times λ is 30.8 × 10⁻¹⁶ Ω m² in the ab plane and 268 along c, with a harmonic mean of 43.7.", "These figures aren't quite converged: between the two densest k-meshes that were used, the lowest, the middle and the highest plasma frequency differ by 0.05, 0.08 and 0.11 eV, and their root mean square by 3%.", "The remaining notes are on the crystal's structure and ground state.", "The ground state's moments on uranium are the spins alone, without the orbital moments that spin–orbit coupling brings. The real moments on uranium, and their order, may be quite different, and in many such metals they vanish.", "In its magnetic order, a distortion strains the crystal by up to 0.8% and shifts atoms by up to 0.05 Å, which is averaged out in the structure that is given."]}, "run_times": {"this_property": ["r²SCAN single point with band energies, 32 runs (12 atoms, 300 k-points, spin-polarised): from 87 s (bands at 80 k-points) to 9.4 min (bands at 695 k-points) on 16 vCPUs, summing to 3.0 h.", "BoltzTraP2, band interpolation and Boltzmann transport, 4 runs (12 atoms, 16 bands): from 4 s (80 irreducible k-points) to 15 s (1,403 irreducible k-points) on 4 vCPUs, summing to 28 s.", "BoltzTraP2, band interpolation and Boltzmann transport, 2 runs (12 atoms, 16 bands): 40 s (3,904 irreducible k-points) and 5.0 min (11,121 irreducible k-points) on 32 vCPUs.", "Together these used 51 vCPU-hours."]}}